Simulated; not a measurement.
{"film": "amorphous In–Ga oxide (In:Ga = 1:1)", "defect": "an oxygen vacancy", "method": "Plane-wave PAW DFT in VASP 6.6.1, with the potentials In_d, Ga_d_GW, Zn, O and H, at 450 eV, in a periodic amorphous cell of about 72 metal atoms, made self-consistent at the one k-point (¼, ¼, ¼). Each run begins with a rough one in PBEsol, which in a charged cell gives a BRMIX warning, as it starts from neutral atoms. Every run is a single point at a structure that r²SCAN relaxed in our DFT code, in a cell that a learned potential had quenched. A defect's structure is a minimum from a search about one site. It needn't be the lowest there, nor its charge the stable one. The cell has one defect for about 100 O, and a uniform background cancels any charge. Its O are matched to the perfect film's by the least movement, which also names any vacant site, and a distance from the defect is from the nearest of that site and its H. r²SCAN and LAK are meta-GGAs, and HSE06 is a screened hybrid. A shift is a core electron's binding energy, as XPS sees it, less its element's mean in the perfect cell. An initial-state shift has no hole, and is that of the depth of r²SCAN's 1s level, for the metals too. A shift with the hole comes from the cost in total energy of taking an electron from one atom's O 1s, In 3d, Ga 2p or Zn 2p shell and out of the cell, while the valence electrons relax, without spin, and the atoms and the other core electrons are held. That cost less the 1s level's depth is set against its mean over eight O, or two atoms of that metal, drawn at random from the perfect cell, and the difference is added to the initial-state shift. A defect's cell is aligned with the perfect one on the levels of the half of the atoms that lie furthest from the defect. The atoms described are any hydroxyl's O, the nearest metal to any H on metal and, where electrons are trapped, the nearby metal or pair of metals whose spheres gain most s electrons in r²SCAN. Beside an H, those must also match the metals that hold the electrons in our DFT code. If that leaves no O or no metal, the most changed one is added, which is that within 4 Å whose 1s level the defect moves most, up or down. In, Ga and Zn count as bonded to O within 2.65, 2.35 and 2.5 Å, and to H within 2.45, 2.2 and 2.25, and H to O within 1.3.", "film's_making": "The film is modelled by 8 cubic, periodic and stoichiometric cells of 180 atoms, with no surface and no hydrogen of their own. A learned potential cooled each from a melt, at 10 K/ps from 1,900 to 700 K, at no pressure. r²SCAN relaxed the cells to zero pressure, though a cube keeps a shear stress of about 1 GPa, and aged them: it put a vacancy (neutral, and +2) or a proton at each O, or a hydride beside each metal atom, relaxed, undid that and relaxed again, and kept any form that was over 0.04 eV lower with no O–O or metal–metal bond. A wider search can still find lower ones. A sputtered or ALD film isn't made so, and its structure may differ.", "known_errors": "An initial-state shift can have the wrong sign beside a defect: in our first 450 or so defects, r²SCAN's hole added 0.4 to 1.0 eV at a hydroxyl, and took 0.3 to 1.0 eV from a metal with trapped electrons, 0.2 ± 0.1 from a hydride's metal and 0.1 ± 0.2 from an O beside a vacancy. Beside a charged defect that was alone, with no free carriers, the shifts would be roughly 0.2 eV higher for each positive charge and lower for each negative one, which can be 100% of them, and that isn't added. The few drawn atoms leave the zero of the shifts with a hole unsure by about 0.04 eV, or 8% of a shift of 0.5 eV. In five defects' cells, a cutoff of 600 eV or four k-points moved r²SCAN's shifts by at most 0.01 eV, or 2% of their mean size. Between gases, such shifts were within about 5% of those of PySCF with all electrons, though each metal had only two or three gases. No larger cell was tried, and no second code has repeated a film.", "lab_check": "Against hydroxyls' measured O 1s shifts in eight crystalline hydroxides and oxyhydroxides, r²SCAN's were 14% (0.16 eV) off on average, mostly too small, which passes our bar of 25%. LAK's and HSE06's were 12% off. In amorphous InGaZnO₄, ZnGa₂O₄ and ZnAl₂O₄, seven separations of O 1s from a metal's line, less the same in that metal's own oxide, were 92% (0.23 eV) off in r²SCAN, which misses that bar, though the sources themselves scatter by 0.1 to 0.3 eV. The shifts of metal–metal bonds in GaSe and InSe had the right sign and were 33% too small, but are too few for a test. No shift at a vacancy or a hydride was checked.", "series": "XPS shifts: oxygen vacancies in amorphous In–Ga oxide (In:Ga = 1:1)", "cell": {"name": "cell 4, site 91", "atoms_with_no_defect": "In36 Ga36 O108", "side_Å": 13.31, "film's_density_g/cm³": 6.02}, "charge": "+2", "metals_about_the_vacant_site_in_the_perfect_film": "In2Ga", "atoms_within_4_Å_of_the_defect_or_described_below,_by_their_numbers_in_this_cell,_xyz_in_Å": "the vacant site: 0.00 0.00 0.00; O 128: -1.82 -1.25 -0.96; Ga 60: 1.58 -1.62 -1.09; In 17: -1.23 -1.99 0.94; O 157: 0.94 -2.35 0.45; O 164: 0.72 -0.70 -2.41; In 12: -0.66 2.46 -0.70; Ga 52: -1.09 -0.44 -2.44; O 122: 2.21 -0.23 1.75; O 153: -0.54 -1.18 2.71; O 110: 2.94 -0.31 -0.87; O 169: -1.25 1.46 -2.47; O 118: -2.82 1.36 -0.17; O 88: 1.35 2.50 -1.50; O 135: -0.27 3.02 1.24; In 4: 0.91 0.34 3.29; Ga 38: 2.32 -2.05 1.71; Ga 58: 3.42 0.70 0.75; In 26: 2.30 1.05 -2.72; O 165: -3.16 -1.23 1.63; In 21: -3.81 -0.61 -0.36", "atoms": [{"line": "O 1s of atom 157", "is": "the most changed O within 4 Å", "neighbours_(and_how_many_O_each_metal_has)": "Ga at 1.82 Å (4 O), Ga at 1.90 Å (4 O), In at 2.25 Å (5 O), In at 2.56 Å (7 O)", "from_the_defect_Å": 2.57, "in_the_perfect_film": "Ga at 1.86 Å (5 O), Ga at 1.86 Å (4 O), In at 2.26 Å (6 O), In at 2.53 Å (7 O)", "moved_from_there_Å": 0.15, "initial-state_shift_in_r²SCAN_eV": 0.82, "of_which_the_change_from_the_perfect_film_eV": 0.65, "shift_with_the_hole_eV": {"r²SCAN": 0.93, "LAK": 0.95, "HSE06": 0.97}}, {"line": "In 3d of atom 12", "is": "the most changed metal within 4 Å", "neighbours": "O at 2.07, 2.12, 2.16, 2.22, 2.42 and 2.48 Å; nearest metal Ga at 3.01 Å", "from_the_defect_Å": 2.65, "in_the_perfect_film": "O at 2.10, 2.11, 2.19, 2.21, 2.26 and 2.40 Å; nearest metal Ga at 3.08 Å", "moved_from_there_Å": 0.54, "initial-state_shift_in_r²SCAN_eV": 0.5, "of_which_the_change_from_the_perfect_film_eV": 0.56, "shift_with_the_hole_eV": {"r²SCAN": 0.42, "LAK": 0.46, "HSE06": 0.43}}], "other_atoms_within_4_Å": {"columns": "the atom (and its neighbours), its distance from the defect in Å, its initial-state shift in r²SCAN, and the change in that from the perfect film, in eV", "rows": ["O 128 (In2Ga, was In3Ga) 2.41 0.33 -0.46", "Ga 60 (4 O, was 5 O) 2.51 0.60 0.37", "In 17 (5 O, was 6 O) 2.52 0.42 0.23", "O 164 (In2Ga2, was InGa2) 2.61 0.61 0.26", "Ga 52 (4 O) 2.71 0.22 -0.07", "O 122 (InGa2) 2.82 0.38 0.00", "O 153 (In3, was In3Ga) 3.00 -0.22 -0.27", "O 110 (In2Ga2) 3.08 0.90 0.10", "O 169 (InGa2, was InGa3) 3.13 0.71 0.13", "O 118 (In2Ga2) 3.13 -0.02 -0.17", "O 88 (In2Ga) 3.21 0.00 0.08", "O 135 (In4) 3.28 0.25 0.19", "In 4 (5 O) 3.43 -0.47 -0.13", "Ga 38 (4 O) 3.54 0.68 0.13", "Ga 58 (4 O) 3.57 0.44 0.19", "In 26 (6 O, was 5 O) 3.72 0.32 -0.24", "O 165 (In4) 3.76 0.03 -0.14", "In 21 (6 O) 3.87 0.00 -0.18"]}, "initial-state_shifts_in_r²SCAN_of_the_cell's_107_O": {"mean_change_from_the_perfect_film_of_the_11_within_4_Å_eV": 0.03, "greatest_eV": {"here": 1.13, "at_the_same_sites_in_the_perfect_film": 0.99}, "number_over_+0.8_eV": {"here": 3, "at_the_same_sites_in_the_perfect_film": 1}}, "rough_addition_to_the_shifts_beside_the_defect_if_it_were_alone,_with_no_background_or_free_carriers,_as_a_point_charge_in_the_film's_calculated_static_permittivity_eV": 0.39, "mean_seconds_for_one_hole_on_16_vCPUs,_with_the_last_two_starting_from_r²SCAN's_orbitals": {"the start in PBEsol": 289, "r²SCAN": 458, "LAK": 542, "HSE06": 2740}, "run_times": ["r²SCAN ground state, with core levels and field gradients, in VASP, 2 runs (179 to 180 atoms): 653 to 800 s each on 16 vCPUs (AMD EPYC).", "single points with a core hole in r²SCAN, then LAK, then HSE06, in VASP, 2 runs (179 atoms): 3,695 to 4,365 s each on 16 vCPUs (AMD EPYC, Intel Xeon).", "LAK ground state, with core levels and field gradients, in VASP (179 atoms): 839 s on 16 vCPUs (Intel Xeon).", "HSE06 ground state, with core levels and field gradients, in VASP (179 atoms): 3,526 s on 16 vCPUs (AMD EPYC)."]}